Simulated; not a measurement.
{"formula": "Ag2AuSnTe4", "space_group": "I-42m", "property": "optical response and colour of a metal", "method": {"name": "r²SCAN+rVV10", "program": "dft", "known_error": "In our tests on 21 metals, its reflectance near 633 nm missed the measured one by 4 percentage points in the median, but by 19 to 28 in copper, TiN and AuAl₂, and in an earlier test by 38 in VN."}, "notes": ["The spectrum is that of independent particles, without local fields or spin–orbit coupling. The free electrons' damping isn't calculated, but taken as 0.1 eV. The transitions between bands are smeared by 0.1 eV, and their lifetimes, which would smooth peaks and dips, are left out.", "A reflectance is a flat surface's at normal incidence, and the colour is that of its mirror reflection in daylight. They and ε are means over polarisations. The film is free-standing and has that mean ε, and the sunlight is AM1.5G. The sphere is far smaller than the wavelength, and a value for a range is a mean over photon energy. The dip is the lowest clear local minimum from 390 to 750 nm, and its place is only rough.", "r²SCAN+rVV10 puts the filled d bands of Ag too high, so any transitions from them begin too low, in a true metal by some tenths of an eV.", "The lowest plasmon is taken as the first energy at which ε₁ rises through zero with an ε₂ under 2, or under 5 if that zero is sharp. The strongest peak of energy loss can lie far higher. Over 8 eV ε₁ often grazes zero, so the plasmon can be many eV wide, and another zero could have counted. Its energy hasn't been tested against measurement."], "values": {"unscreened_plasma_energy_of_free_electrons_eV": 2.89, "least_unscreened_plasma_energy_over_polarisations_eV": 2.82, "polarisation_of_plasmon_and_onset": "none, as they are those of the mean ε", "lowest_plasmon_eV": 13.2, "interband_onset_eV": null, "reflectance_percent": {"450 nm": 28, "550 nm": 21, "633 nm": 25, "650 nm": 26}, "permittivity_at_633_nm": {"ε1": 3.2, "ε2": 5.4}, "dip_in_reflectance": {"wavelength_nm": 570, "reflectance_percent": 20}, "interband_ε2": {"0.5 eV": 7.6, "0.75 eV": 11, "1 eV": 6.8, "1.25 eV": 8.1, "1.5 eV": 8.4, "2 eV": 5.0, "3 eV": 6.6, "5 eV": 9.1}, "colour_CIELAB": {"L*": 54, "a*": 5, "b*": -10, "C*": 11}, "sunlight_absorbed_by_an_opaque_piece_percent": 67, "daylight_through_a_10_nm_film_percent": 64, "width_of_hyperbolic_range_eV": 0.0, "absorption_of_a_small_sphere_in_water_um2_per_um3": {"400 to 700 nm": 12, "700 to 1350 nm": 11}, "mean_interband_ε2_from_800_to_2500_nm": 8.7}, "structure": {"cell": {"a": 6.267, "c": 12.948}, "sites": [["Ag", "4d", 0, 0.5, 0.25], ["Au", "2a", 0, 0, 0], ["Sn", "2b", 0, 0, 0.5], ["Te", "8i", 0.2435, 0.2435, 0.1258]], "relaxed_in": "r²SCAN+rVV10", "starting_structure": "a calculated one from the Alexandria database"}, "ground_state": {"method": "r²SCAN+rVV10", "program": "dft", "energy_above_hull_meV_per_atom": 75, "magnetic_order": "none"}, "notes_on_the_results": {"notes": ["The free electrons' plasma energy is 2.89 eV (2.9 across c and 2.8 along c). The mean ε₁ first rises through zero at 1.02 eV, but with an ε₂ of 7.4 that is too damped to count as a plasmon. The lowest zero that is sharp, or has little loss, is the plasmon at 13.20 eV.", "Up to 8 eV, the mean ε₂ of the transitions between bands has local peaks of 12 at 0.8 eV, 8.9 at 1.4 eV, 9.6 at 4.0 eV and 9.7 at 5.2 eV. It is already over 1 at 0.3 eV, the lowest energy that is looked at, so no onset is given. A clear window, in which it stays under 1 just above the plasmon, is looked for only where the plasmon lies under 5 eV.", "At 633 nm, depending on the polarisation, it reflects 24% across c and 27% along c, a contrast of 3 points.", "Between 0.5 and 5 eV, a small sphere of it in water absorbs with its most prominent peak at 4.32 eV, where its cross-section for each volume is 40 μm² per μm³ and ε is 1.8 + 7.2i for the polarisation that absorbs most. The sphere's plasmon needs ε₁ near −3.5 and a small ε₂.", "From 5.36 eV to 5.54 eV, ε₁ is negative for one polarisation and positive for another, and that is the widest of several such stretches. But to count as hyperbolic it has to be larger in size than ε₂ in both, and no such range is 0.05 eV wide. Within that stretch it comes nearest at 5.51 eV, where ε is −0.18 + 8.0i across c and 0.20 + 8.8i along c."]}, "run_times": {"this_property": ["r²SCAN+rVV10 single point with independent-particle optics (8 atoms, 245 k-points, 137 bands, k·p interpolation between the k-points): 82 s on 4 vCPUs (AMD EPYC)."]}}